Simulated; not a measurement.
{"formula": "Ca2B2O5", "space_group": "P2_12_12_1", "property": "Raman spectrum", "method": {"name": "harmonic modes at Γ, from force constants, Born charges and Raman tensors by perturbation theory in r²SCAN, with Placzek's formula for a powder's areas at 532 nm and 300 K, off resonance", "program": "The DFT code, with our own scripts for the modes, their symmetries and their areas", "known_error": "In our tests on 40 insulators, half of 110 measured Raman lines were met within 1.4%, and nine in ten within 7%; the line of largest area was the one that is measured strongest in 8 of 10 crystals (whose spectra we took from memory), and no efficiency was set against a measured one."}, "notes": ["Strongest means of largest area. Widths aren't calculated, and a narrow line may stand taller.", "Only a few kinds of bond are examined in naming a mode's motion, so it may also stretch others.", "The remaining notes are on the crystal's structure and ground state.", "The gap in r²SCAN is typically 20 to 30% too narrow, by our tests."], "caution": "Some of these results are doubtful; see the notes after them.", "structure": {"cell": {"a": 3.545, "b": 6.342, "c": 19.217}, "sites": [["Ca", "4a", 0.2045, 0.1988, 0.2893], ["Ca", "4a", 0.2027, 0.058, 0.5619], ["B", "4a", 0.1439, 0.4984, 0.5825], ["B", "4a", 0.1845, 0.2841, 0.8437], ["O", "4a", 0.0019, 0.2019, 0.9039], ["O", "4a", 0.1879, 0.5154, 0.3523], ["O", "4a", 0.2007, 0.4422, 0.5153], ["O", "4a", 0.2072, 0.3596, 0.635], ["O", "4a", 0.2094, 0.1745, 0.7832]], "relaxed_in": "r²SCAN", "starting_structure": "a measured one from the Crystallography Open Database"}, "values": {"lines_allowed_by_symmetry": 105, "strongest_line_cm-1": 824, "strongest_line_percent_of_area": 17, "strongest_line_efficiency_1e-9_per_cm_per_sr": 13, "total_efficiency_1e-9_per_cm_per_sr": 75, "lines": [{"frequency_cm-1": 52, "symmetry": "B1", "area_percent_of_strongest": 2, "kinetic_energy_and_motion": "O 47%, Ca 44%"}, {"frequency_cm-1": 60, "symmetry": "A", "area_percent_of_strongest": 2, "kinetic_energy_and_motion": "Ca 51%, O 41%"}, {"frequency_cm-1": 70, "symmetry": "A", "area_percent_of_strongest": 5, "kinetic_energy_and_motion": "O 46%, Ca 44%"}, {"frequency_cm-1": 73, "symmetry": "B1", "area_percent_of_strongest": "<1", "kinetic_energy_and_motion": "O 47%, Ca 40%; shifts B₂O₅ groups"}, {"frequency_cm-1": 92, "symmetry": "B3", "area_percent_of_strongest": "<1", "kinetic_energy_and_motion": "O 52%, Ca 37%"}, {"frequency_cm-1": 109, "symmetry": "B2", "area_percent_of_strongest": 3, "kinetic_energy_and_motion": "O 50%, Ca 47%"}, {"frequency_cm-1": 109, "symmetry": "B3", "area_percent_of_strongest": "<1", "kinetic_energy_and_motion": "Ca 59%, O 40%"}, {"frequency_cm-1": 115, "symmetry": "B2", "area_percent_of_strongest": "<1", "kinetic_energy_and_motion": "Ca 53%, O 39%"}, {"frequency_cm-1": 128, "symmetry": "A", "area_percent_of_strongest": 4, "kinetic_energy_and_motion": "Ca 61%, O 36%"}, {"frequency_cm-1": 136, "symmetry": "B3", "area_percent_of_strongest": 1, "kinetic_energy_and_motion": "O 53%, Ca 34%"}, {"frequency_cm-1": 143, "symmetry": "B2", "area_percent_of_strongest": 3, "kinetic_energy_and_motion": "Ca 67%, O 28%"}, {"frequency_cm-1": 143, "symmetry": "B1", "area_percent_of_strongest": 8, "kinetic_energy_and_motion": "Ca 62%, O 35%"}, {"frequency_cm-1": 149, "symmetry": "B2", "area_percent_of_strongest": 5, "kinetic_energy_and_motion": "O 74%"}, {"frequency_cm-1": 153, "symmetry": "A", "area_percent_of_strongest": 1, "kinetic_energy_and_motion": "Ca 52%, O 43%"}, {"frequency_cm-1": 158, "symmetry": "A", "area_percent_of_strongest": 15, "kinetic_energy_and_motion": "O 71%, Ca 22%"}, {"frequency_cm-1": 160, "symmetry": "B1", "area_percent_of_strongest": 3, "kinetic_energy_and_motion": "O 82%"}, {"frequency_cm-1": 165, "symmetry": "B3", "area_percent_of_strongest": 2, "kinetic_energy_and_motion": "O 75%, Ca 19%"}, {"frequency_cm-1": 172, "symmetry": "B2", "area_percent_of_strongest": "<1", "kinetic_energy_and_motion": "Ca 59%, O 36%"}, {"frequency_cm-1": 179, "symmetry": "B3", "area_percent_of_strongest": 3, "kinetic_energy_and_motion": "O 54%, Ca 39%"}, {"frequency_cm-1": 179, "symmetry": "B1", "area_percent_of_strongest": 2, "kinetic_energy_and_motion": "O 69%, Ca 23%; turns B₂O₅ groups"}, {"frequency_cm-1": 182, "symmetry": "B2", "area_percent_of_strongest": 2, "kinetic_energy_and_motion": "Ca 52%, O 41%"}, {"frequency_cm-1": 187, "symmetry": "A", "area_percent_of_strongest": 26, "kinetic_energy_and_motion": "Ca 63%, O 35%"}, {"frequency_cm-1": 206, "symmetry": "A", "area_percent_of_strongest": 4, "kinetic_energy_and_motion": "Ca 51%, O 40%"}, {"frequency_cm-1": 213, "symmetry": "A", "area_percent_of_strongest": 10, "kinetic_energy_and_motion": "O 62%, Ca 27%"}, {"frequency_cm-1": 218, "symmetry": "B3", "area_percent_of_strongest": 1, "kinetic_energy_and_motion": "O 66%, Ca 26%"}, {"frequency_cm-1": 218, "symmetry": "B1", "area_percent_of_strongest": 2, "kinetic_energy_and_motion": "Ca 71%, O 26%"}, {"frequency_cm-1": 221, "symmetry": "B3", "area_percent_of_strongest": 5, "kinetic_energy_and_motion": "Ca 66%, O 29%"}, {"frequency_cm-1": 234, "symmetry": "B2", "area_percent_of_strongest": 27, "kinetic_energy_and_motion": "O 79%; turns B₂O₅ groups"}, {"frequency_cm-1": 240, "symmetry": "A", "area_percent_of_strongest": 19, "kinetic_energy_and_motion": "O 83%; turns B₂O₅ groups"}, {"frequency_cm-1": 242, "symmetry": "B2", "area_percent_of_strongest": 4, "kinetic_energy_and_motion": "Ca 62%, O 35%"}, {"frequency_cm-1": 245, "symmetry": "B1", "area_percent_of_strongest": 2, "kinetic_energy_and_motion": "O 61%, Ca 31%"}, {"frequency_cm-1": 254, "symmetry": "B1", "area_percent_of_strongest": 3, "kinetic_energy_and_motion": "O 70%, Ca 25%"}, {"frequency_cm-1": 255, "symmetry": "B2", "area_percent_of_strongest": 16, "kinetic_energy_and_motion": "O 93%; turns B₂O₅ groups"}, {"frequency_cm-1": 258, "symmetry": "B3", "area_percent_of_strongest": 2, "kinetic_energy_and_motion": "O 79%, Ca 17%; bends B₂O₅ groups"}, {"frequency_cm-1": 261, "symmetry": "B1", "area_percent_of_strongest": "<1", "kinetic_energy_and_motion": "O 56%, Ca 42%"}, {"frequency_cm-1": 266, "symmetry": "A", "area_percent_of_strongest": 6, "kinetic_energy_and_motion": "Ca 48%, O 47%"}, {"frequency_cm-1": 267, "symmetry": "B3", "area_percent_of_strongest": 10, "kinetic_energy_and_motion": "Ca 48%, O 47%"}, {"frequency_cm-1": 276, "symmetry": "A", "area_percent_of_strongest": 7, "kinetic_energy_and_motion": "O 70%, B 18%; shifts B₂O₅ groups"}, {"frequency_cm-1": 279, "symmetry": "B1", "area_percent_of_strongest": "<1", "kinetic_energy_and_motion": "O 52%, Ca 45%"}, {"frequency_cm-1": 280, "symmetry": "B2", "area_percent_of_strongest": "<1", "kinetic_energy_and_motion": "Ca 49%, O 45%"}, {"frequency_cm-1": 287, "symmetry": "B3", "area_percent_of_strongest": "<1", "kinetic_energy_and_motion": "Ca 58%, O 39%"}, {"frequency_cm-1": 290, "symmetry": "B1", "area_percent_of_strongest": "<1", "kinetic_energy_and_motion": "Ca 50%, O 46%"}, {"frequency_cm-1": 291, "symmetry": "A", "area_percent_of_strongest": 14, "kinetic_energy_and_motion": "Ca 56%, O 41%"}, {"frequency_cm-1": 291, "symmetry": "B2", "area_percent_of_strongest": "<1", "kinetic_energy_and_motion": "O 63%, Ca 26%"}, {"frequency_cm-1": 294, "symmetry": "B3", "area_percent_of_strongest": 1, "kinetic_energy_and_motion": "O 57%, Ca 38%"}, {"frequency_cm-1": 297, "symmetry": "B1", "area_percent_of_strongest": 2, "kinetic_energy_and_motion": "O 57%, Ca 35%"}, {"frequency_cm-1": 297, "symmetry": "A", "area_percent_of_strongest": 7, "kinetic_energy_and_motion": "O 61%, Ca 31%"}, {"frequency_cm-1": 300, "symmetry": "B3", "area_percent_of_strongest": 3, "kinetic_energy_and_motion": "O 61%, Ca 35%"}, {"frequency_cm-1": 302, "symmetry": "A", "area_percent_of_strongest": 4, "kinetic_energy_and_motion": "O 63%, Ca 34%"}, {"frequency_cm-1": 304, "symmetry": "B2", "area_percent_of_strongest": 40, "kinetic_energy_and_motion": "O 65%, Ca 34%"}, {"frequency_cm-1": 312, "symmetry": "B2", "area_percent_of_strongest": 3, "kinetic_energy_and_motion": "O 74%, Ca 21%; bends B₂O₅ groups"}, {"frequency_cm-1": 318, "symmetry": "B1", "area_percent_of_strongest": 2, "kinetic_energy_and_motion": "O 64%, Ca 32%"}, {"frequency_cm-1": 331, "symmetry": "A", "area_percent_of_strongest": 12, "kinetic_energy_and_motion": "O 74%, Ca 22%; bends B₂O₅ groups"}, {"frequency_cm-1": 334, "symmetry": "B3", "area_percent_of_strongest": 12, "kinetic_energy_and_motion": "O 83%, Ca 15%; bends B₂O₅ groups"}, {"frequency_cm-1": 345, "symmetry": "B1", "area_percent_of_strongest": "<1", "kinetic_energy_and_motion": "O 61%, Ca 37%"}, {"frequency_cm-1": 374, "symmetry": "B3", "area_percent_of_strongest": 1, "kinetic_energy_and_motion": "Ca 56%, O 33%"}, {"frequency_cm-1": 376, "symmetry": "B2", "area_percent_of_strongest": 7, "kinetic_energy_and_motion": "O 49%, Ca 43%"}, {"frequency_cm-1": 447, "symmetry": "B2", "area_percent_of_strongest": 5, "kinetic_energy_and_motion": "O 84%; bends B₂O₅ groups"}, {"frequency_cm-1": 451, "symmetry": "A", "area_percent_of_strongest": 10, "kinetic_energy_and_motion": "O 88%; bends B₂O₅ groups"}, {"frequency_cm-1": 453, "symmetry": "B1", "area_percent_of_strongest": 2, "kinetic_energy_and_motion": "O 87%; bends B₂O₅ groups"}, {"frequency_cm-1": 457, "symmetry": "B3", "area_percent_of_strongest": 8, "kinetic_energy_and_motion": "O 89%; bends B₂O₅ groups"}, {"frequency_cm-1": 473, "symmetry": "B2", "area_percent_of_strongest": 4, "kinetic_energy_and_motion": "O 83%, B 15%; bends B₂O₅ groups"}, {"frequency_cm-1": 478, "symmetry": "A", "area_percent_of_strongest": 18, "kinetic_energy_and_motion": "O 82%; bends B₂O₅ groups"}, {"frequency_cm-1": 485, "symmetry": "B1", "area_percent_of_strongest": 1, "kinetic_energy_and_motion": "O 80%, B 18%; bends B₂O₅ groups"}, {"frequency_cm-1": 490, "symmetry": "B3", "area_percent_of_strongest": 1, "kinetic_energy_and_motion": "O 80%, B 16%; bends B₂O₅ groups"}, {"frequency_cm-1": 620, "symmetry": "B1", "area_percent_of_strongest": "<1", "kinetic_energy_and_motion": "O 83%, B 17%; bends B₂O₅ groups"}, {"frequency_cm-1": 622, "symmetry": "B2", "area_percent_of_strongest": "<1", "kinetic_energy_and_motion": "O 83%, B 16%; bends B₂O₅ groups"}, {"frequency_cm-1": 625, "symmetry": "A", "area_percent_of_strongest": 6, "kinetic_energy_and_motion": "O 83%, B 16%; bends B₂O₅ groups"}, {"frequency_cm-1": 632, "symmetry": "B3", "area_percent_of_strongest": "<1", "kinetic_energy_and_motion": "O 83%, B 16%; bends B₂O₅ groups"}, {"frequency_cm-1": 668, "symmetry": "A", "area_percent_of_strongest": "<1", "kinetic_energy_and_motion": "O 89%; bends B₂O₅ groups"}, {"frequency_cm-1": 668, "symmetry": "B3", "area_percent_of_strongest": "<1", "kinetic_energy_and_motion": "O 89%; bends B₂O₅ groups"}, {"frequency_cm-1": 672, "symmetry": "B1", "area_percent_of_strongest": "<1", "kinetic_energy_and_motion": "O 86%; bends B₂O₅ groups"}, {"frequency_cm-1": 673, "symmetry": "B2", "area_percent_of_strongest": "<1", "kinetic_energy_and_motion": "O 88%; bends B₂O₅ groups"}, {"frequency_cm-1": 721, "symmetry": "B1", "area_percent_of_strongest": 2, "kinetic_energy_and_motion": "B 75%, O 25%; bends B₂O₅ groups"}, {"frequency_cm-1": 721, "symmetry": "A", "area_percent_of_strongest": 6, "kinetic_energy_and_motion": "B 75%, O 25%; bends B₂O₅ groups"}, {"frequency_cm-1": 721, "symmetry": "B2", "area_percent_of_strongest": "<1", "kinetic_energy_and_motion": "B 75%, O 25%; bends B₂O₅ groups"}, {"frequency_cm-1": 722, "symmetry": "B3", "area_percent_of_strongest": "<1", "kinetic_energy_and_motion": "B 75%, O 25%; bends B₂O₅ groups"}, {"frequency_cm-1": 728, "symmetry": "A", "area_percent_of_strongest": 1, "kinetic_energy_and_motion": "B 82%, O 17%; bends B₂O₅ groups"}, {"frequency_cm-1": 729, "symmetry": "B2", "area_percent_of_strongest": 3, "kinetic_energy_and_motion": "B 82%, O 18%; bends B₂O₅ groups"}, {"frequency_cm-1": 729, "symmetry": "B1", "area_percent_of_strongest": 4, "kinetic_energy_and_motion": "B 82%, O 18%; bends B₂O₅ groups"}, {"frequency_cm-1": 730, "symmetry": "B3", "area_percent_of_strongest": 1, "kinetic_energy_and_motion": "B 80%, O 19%; bends B₂O₅ groups"}, {"frequency_cm-1": 824, "symmetry": "A", "area_percent_of_strongest": 100, "kinetic_energy_and_motion": "O 85%, B 15%; stretches B–O symmetrically"}, {"frequency_cm-1": 825, "symmetry": "B2", "area_percent_of_strongest": "<1", "kinetic_energy_and_motion": "O 84%, B 16%; stretches B–O symmetrically"}, {"frequency_cm-1": 827, "symmetry": "B3", "area_percent_of_strongest": "<1", "kinetic_energy_and_motion": "O 84%, B 15%; stretches B–O symmetrically"}, {"frequency_cm-1": 828, "symmetry": "B1", "area_percent_of_strongest": "<1", "kinetic_energy_and_motion": "O 83%, B 16%; stretches B–O symmetrically"}, {"frequency_cm-1": 1007, "symmetry": "A", "area_percent_of_strongest": 1, "kinetic_energy_and_motion": "O 97%; stretches B–O"}, {"frequency_cm-1": 1007, "symmetry": "B2", "area_percent_of_strongest": "<1", "kinetic_energy_and_motion": "O 97%; stretches B–O"}, {"frequency_cm-1": 1008, "symmetry": "B1", "area_percent_of_strongest": "<1", "kinetic_energy_and_motion": "O 97%; stretches B–O"}, {"frequency_cm-1": 1009, "symmetry": "B3", "area_percent_of_strongest": "<1", "kinetic_energy_and_motion": "O 97%; stretches B–O"}, {"frequency_cm-1": 1161, "symmetry": "B1", "area_percent_of_strongest": "<1", "kinetic_energy_and_motion": "B 60%, O 40%; stretches B–O"}, {"frequency_cm-1": 1173, "symmetry": "A", "area_percent_of_strongest": 3, "kinetic_energy_and_motion": "B 61%, O 39%; stretches B–O"}, {"frequency_cm-1": 1179, "symmetry": "B3", "area_percent_of_strongest": 1, "kinetic_energy_and_motion": "B 61%, O 38%; stretches B–O"}, {"frequency_cm-1": 1180, "symmetry": "B2", "area_percent_of_strongest": "<1", "kinetic_energy_and_motion": "B 62%, O 38%; stretches B–O"}, {"frequency_cm-1": 1285, "symmetry": "B2", "area_percent_of_strongest": "<1", "kinetic_energy_and_motion": "B 69%, O 31%; stretches B–O symmetrically"}, {"frequency_cm-1": 1287, "symmetry": "B1", "area_percent_of_strongest": "<1", "kinetic_energy_and_motion": "B 69%, O 31%; stretches B–O symmetrically"}, {"frequency_cm-1": 1290, "symmetry": "A", "area_percent_of_strongest": 71, "kinetic_energy_and_motion": "B 70%, O 30%; stretches B–O symmetrically"}, {"frequency_cm-1": 1291, "symmetry": "B3", "area_percent_of_strongest": 1, "kinetic_energy_and_motion": "B 70%, O 30%; stretches B–O symmetrically"}, {"frequency_cm-1": 1346, "symmetry": "A", "area_percent_of_strongest": "<1", "kinetic_energy_and_motion": "B 74%, O 26%; stretches B–O antisymmetrically"}, {"frequency_cm-1": 1360, "symmetry": "B1", "area_percent_of_strongest": "<1", "kinetic_energy_and_motion": "B 76%, O 24%; stretches B–O antisymmetrically"}, {"frequency_cm-1": 1369, "symmetry": "B2", "area_percent_of_strongest": "<1", "kinetic_energy_and_motion": "B 74%, O 26%; stretches B–O antisymmetrically"}, {"frequency_cm-1": 1380, "symmetry": "B3", "area_percent_of_strongest": "<1", "kinetic_energy_and_motion": "B 72%, O 28%; stretches B–O antisymmetrically"}, {"frequency_cm-1": 1412, "symmetry": "B1", "area_percent_of_strongest": "<1", "kinetic_energy_and_motion": "B 71%, O 29%; stretches B–O antisymmetrically"}, {"frequency_cm-1": 1432, "symmetry": "A", "area_percent_of_strongest": 3, "kinetic_energy_and_motion": "B 73%, O 27%; stretches B–O antisymmetrically"}, {"frequency_cm-1": 1448, "symmetry": "B3", "area_percent_of_strongest": 3, "kinetic_energy_and_motion": "B 73%, O 27%; stretches B–O antisymmetrically"}, {"frequency_cm-1": 1471, "symmetry": "B2", "area_percent_of_strongest": 2, "kinetic_energy_and_motion": "B 70%, O 29%; stretches B–O antisymmetrically"}], "optical_modes_by_where_symmetry_allows_them": {"Raman": "27A", "Raman and infrared": "26B1 + 26B2 + 26B3"}, "mean_electronic_permittivity": 2.77}, "ground_state": {"method": "r²SCAN", "program": "dft", "energy_above_hull_meV_per_atom": 0, "magnetic_order": "none"}, "notes_on_the_results": {"notes": ["The line at 1290 cm⁻¹ is 71% as strong as the strongest, so the calculation's error could make them change places.", "In the vibration at 824 cm⁻¹, with the largest move of an atom taken as 0.1 Å, the first-order changes of length include +0.03 to +0.12 Å for B–O (1.35 to 1.42 Å long, and changing most at 1.42) and −0.07 to +0.04 Å for Ca–O (2.31 to 2.60 Å long, and changing most at 2.32).", "For the three strongest lines, the sites with at least 15% of the kinetic energy are: O5 (22%), O1 (21%) and O4 (20%) in the A line at 824 cm⁻¹; B1 (44%) and B2 (25%) in the A line at 1290 cm⁻¹; O4 (30%), O3 (26%) and Ca1 (19%) in the B2 line at 304 cm⁻¹. An element's sites are numbered in the structure's order.", "Polar modes are given at their transverse frequencies, with only the Raman area that is scattered within about 15 cm⁻¹ of those. Their longitudinal and oblique waves scatter at other frequencies, up to 1481 cm⁻¹, and are left out of the lines, the total and the shares.", "A separate calculation of its harmonic spectrum, by frozen waves, found no imaginary mode at its own wavevectors."]}, "run_times": {"this_property": ["r²SCAN DFPT Γ-point phonons, permittivity and Born charges with their ground state (36 atoms, 24 k-points, further k-points of its own for the field's response): 2.2 min on 16 vCPUs (AMD EPYC).", "r²SCAN DFPT Raman tensors and χ⁽²⁾ with their ground state (36 atoms, 15 k-points, 48-point k-mesh for the density and further k-points of its own for the field's response): 93 s on 16 vCPUs (AMD EPYC).", "Together these used 61 vCPU-minutes."]}}